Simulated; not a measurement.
{"pair": "Cr–Tl", "atomic_numbers": [24, 81], "series": ["Short-range repulsion between Cr and another atom", "Short-range repulsion between Tl and another atom"], "about": "The energy of two neutral atoms as they're pushed together, over that of the separate atoms in the same method. It sets how an ion scatters and slows in plasma etching, sputtering and implantation. Each value is that of the lowest electronic state found with the nuclei at rest. A real collision can be too fast to stay in that state, and can eject electrons, and in a solid the neighbours change the last few eV.", "method": "All-electron calculations in PySCF, spin-unrestricted, with scalar relativity (spin-free X2C), Gaussian nuclei, density fitting and no spin–orbit coupling. The basis is Dyall's uncontracted all-electron triple-zeta one, to which we added even-tempered diffuse functions, and d and f functions in its gaps. It has no counterpoise correction. Of the functionals, r²SCAN is the main one, and only ωB97M-V has a term for dispersion.", "search": "At each distance r²SCAN searched the spins and the numbers of filled σ, π, δ and φ orbitals, in the like double-zeta basis, with real orbitals and the symmetry C2v. It moved one electron at a time, tried the neighbouring distances' configurations and orbitals, and tried opposite spins on the two atoms. The other methods ranked up to twelve of its configurations within 2 eV of its lowest, in that basis. Its own lowest few and each of theirs were then run in the triple-zeta basis, where each method gives its lowest. They all start from r²SCAN's orbitals, so they can miss a state that it puts higher or lacks, as where Hartree–Fock would part the two spins further, or slide into another of the same symmetry. No solution's stability was tested, so one may be a saddle point, and too high. For each free atom, up to eight within 2 eV were run in every method. A d-block atom was also run from every high-spin filling of its s and d orbitals, and of their hybrids. Under about 100 eV, Hartree–Fock then made a like search of its own for the pair, and gives the lower of its two results. MP2 and CCSD(T) weren't run on that search's states.", "correlated_methods": "CCSD(T) is unrestricted MP2 in the triple-zeta basis, plus the difference between CCSD(T) and MP2 in the double-zeta one, without its highest empty orbitals. For the pair it's the lowest over the configurations that are lowest in r²SCAN, ωB97M-V or MP2. A run with an amplitude over 0.6 has broken down, and isn't counted, for the pair or for an atom. CCSD(T) also needs the same Hartree–Fock determinant in both bases. So under 100 eV it isn't given where a jump in the difference between their MP2 correlation energies suggests otherwise, as at about 0.2% of points. MP2 and CCSD(T) correlate the outer 25 of the 105 electrons, and are given only at distances where a gap still lies between those and the rest. In MP2 tests of four heavy pairs that freeze shallow shells, that raised the repulsion by up to 4% at 20 to 110 eV, and by up to 16% at a few eV.", "formulas": "ZBL, Kr–C and Molière aren't calculations of this pair. They're the general screened Coulomb formulas that simulators of sputtering and implantation use, with the last two on Firsov's screening length, as in SDTrimSP's manual (Mutzke et al., report IPP 2019-02).", "numerical_checks": "A sample of 89 pairs was searched again, about twice as widely. Atoms with open d shells are the hardest to search, and there is one such atom in 39 of those pairs, and two in 14. Of the sample's 1845 distances, the second search was over 0.05 eV lower at 5 (at worst by 0.08 eV, for Mg–La at 2.2 Å, or 4% of its energy of 2.11 eV), and the first at 4 (at worst by 0.12 eV, for Br–Zr at 2 Å, or 7.1% of its energy of -1.67 eV). At 24 test geometries of 12 pairs, a much finer grid, exact integrals on the same density, and dropping fewer nearly dependent functions each moved r²SCAN's repulsion by at most 0.004 eV, and at most 0.7%.", "lab_check": "This sort of pair hasn't been checked against measurements, which we have only for pairs of noble gases. Pairs of noble gases missed our check against 26 curves of 14 pairs, which were fitted to the scattering of fast beams between 1954 and 1974, and mostly come from one review (Leonas, Sov. Phys. Usp. 15, 266 (1973)). At the middles of those curves, from 0.4 to 78 eV, r²SCAN's closest approach is off by a mean 5.4% (the mark was 5%, the signed mean is +3.7% and the worst 13%), CCSD(T)'s by 5.4% and the ZBL formula's by 9.7%. In its changes between pairs, of a mean 0.61 Å, r²SCAN is off by 21% (the mark was a third), with the right sign in 219 of the 222 over 0.1 Å.", "doubts": ["All the methods lack spin–orbit coupling, which is strong in Tl. In rough tests of six pairs with W, Pt, Pb or Bi (smeared r²SCAN without spin, in the double-zeta basis), it raised the repulsion by 8 to 48% at 2 to 5 eV, and moved it by up to 5% near 35 eV, and by at most 0.6% over 200 eV. So the last few eV are probably too low, and the free atom's spin needn't be the real one's.", "Some of these results are doubtful; see the notes after them."], "free_atoms_in_r²SCAN": {"Cr": {"spin": 6, "highest_filled_level_eV": -3.82}, "Tl": {"spin": 1, "highest_filled_level_eV": -2.89}}, "energies_eV": [{"distance_Å": 0.3, "r²SCAN": 10732.8, "LDA": 10708.8, "PBE0": 10726.8, "ωB97M-V": 10731.5, "Hartree–Fock": 10743.6, "ZBL": 11530.5, "Kr–C": 10578.9, "Molière": 11361.6}, {"distance_Å": 0.35, "r²SCAN": 7135.7, "LDA": 7115.9, "PBE0": 7131.2, "ωB97M-V": 7134.8, "Hartree–Fock": 7146.2, "ZBL": 7701.2, "Kr–C": 7026.4, "Molière": 7909.7}, {"distance_Å": 0.4, "r²SCAN": 4862.8, "LDA": 4847.4, "PBE0": 4859.3, "ωB97M-V": 4862.1, "Hartree–Fock": 4869.2, "ZBL": 5325.1, "Kr–C": 4821.4, "Molière": 5675.1}, {"distance_Å": 0.45, "r²SCAN": 3431.2, "LDA": 3418.2, "PBE0": 3428.5, "ωB97M-V": 3430.8, "Hartree–Fock": 3436.9, "ZBL": 3785.5, "Kr–C": 3396.6, "Molière": 4159.7}, {"distance_Å": 0.5, "r²SCAN": 2491.4, "LDA": 2480.1, "PBE0": 2489.3, "ωB97M-V": 2491.5, "Hartree–Fock": 2497.6, "ZBL": 2752.2, "Kr–C": 2445.7, "Molière": 3097.3}, {"distance_Å": 0.6, "r²SCAN": 1368.2, "LDA": 1359.2, "PBE0": 1366.7, "ωB97M-V": 1368.4, "Hartree–Fock": 1374.2, "ZBL": 1533.1, "Kr–C": 1335.8, "Molière": 1775.3}, {"distance_Å": 0.7, "r²SCAN": 770.8, "LDA": 764.0, "PBE0": 769.8, "ωB97M-V": 771.1, "Hartree–Fock": 775.9, "ZBL": 900.1, "Kr–C": 769.4, "Molière": 1049.5}, {"distance_Å": 0.8, "r²SCAN": 455.2, "LDA": 449.8, "PBE0": 454.6, "ωB97M-V": 455.5, "Hartree–Fock": 460.5, "ZBL": 549.6, "Kr–C": 460.6, "Molière": 633.9}, {"distance_Å": 0.9, "r²SCAN": 282.0, "LDA": 277.3, "PBE0": 281.6, "ωB97M-V": 282.2, "Hartree–Fock": 287.6, "ZBL": 346.0, "Kr–C": 283.6, "Molière": 389.1}, {"distance_Å": 1.0, "r²SCAN": 181.5, "LDA": 177.3, "PBE0": 181.2, "ωB97M-V": 181.5, "Hartree–Fock": 187.0, "MP2": 180.9, "CCSD(T)": 182.4, "ZBL": 223.5, "Kr–C": 178.2, "Molière": 241.8}, {"distance_Å": 1.1, "r²SCAN": 120.3, "LDA": 116.7, "PBE0": 120.2, "ωB97M-V": 120.4, "Hartree–Fock": 125.7, "MP2": 119.5, "CCSD(T)": 120.9, "ZBL": 147.6, "Kr–C": 113.8, "Molière": 151.8}, {"distance_Å": 1.2, "r²SCAN": 81.3, "LDA": 77.97, "PBE0": 81.47, "ωB97M-V": 81.58, "Hartree–Fock": 85.53, "MP2": 80.76, "CCSD(T)": 81.96, "ZBL": 99.49, "Kr–C": 73.54, "Molière": 96.12}, {"distance_Å": 1.3, "r²SCAN": 54.53, "LDA": 52.42, "PBE0": 54.98, "ωB97M-V": 55.24, "Hartree–Fock": 58.14, "MP2": 54.46, "CCSD(T)": 55.22, "ZBL": 68.26, "Kr–C": 47.96, "Molière": 61.27}, {"distance_Å": 1.4, "r²SCAN": 36.72, "LDA": 34.54, "PBE0": 37.24, "ωB97M-V": 37.4, "Hartree–Fock": 39.91, "MP2": 36.7, "CCSD(T)": 37.35, "ZBL": 47.61, "Kr–C": 31.52, "Molière": 39.29}, {"distance_Å": 1.5, "r²SCAN": 24.62, "LDA": 22.62, "PBE0": 25.12, "ωB97M-V": 25.18, "Hartree–Fock": 27.55, "MP2": 24.91, "CCSD(T)": 25.2, "ZBL": 33.71, "Kr–C": 20.84, "Molière": 25.33}, {"distance_Å": 1.6, "r²SCAN": 16.53, "LDA": 14.73, "PBE0": 16.93, "ωB97M-V": 16.98, "Hartree–Fock": 19.07, "MP2": 16.68, "CCSD(T)": 16.92, "ZBL": 24.2, "Kr–C": 13.85, "Molière": 16.4}, {"distance_Å": 1.8, "r²SCAN": 6.939, "LDA": 5.731, "PBE0": 7.307, "ωB97M-V": 7.407, "Hartree–Fock": 8.993, "MP2": 7.097, "CCSD(T)": 7.24, "ZBL": 12.92, "Kr–C": 6.19, "Molière": 6.952}, {"distance_Å": 2.0, "r²SCAN": 2.557, "LDA": 1.614, "PBE0": 2.876, "ωB97M-V": 2.883, "Hartree–Fock": 4.172, "MP2": 2.661, "CCSD(T)": 2.714, "ZBL": 7.176, "Kr–C": 2.804, "Molière": 2.984}, {"distance_Å": 2.2, "r²SCAN": 0.607, "LDA": -0.352, "PBE0": 0.8, "ωB97M-V": 0.571, "Hartree–Fock": 1.838, "MP2": 0.519, "CCSD(T)": 0.397, "ZBL": 4.108, "Kr–C": 1.283, "Molière": 1.294}, {"distance_Å": 2.4, "r²SCAN": -0.351, "LDA": -1.301, "PBE0": -0.297, "ωB97M-V": -0.509, "Hartree–Fock": 0.726, "MP2": -0.212, "CCSD(T)": -0.59, "ZBL": 2.406, "Kr–C": 0.592, "Molière": 0.566}, {"distance_Å": 2.6, "r²SCAN": -0.813, "LDA": -1.656, "PBE0": -0.778, "ωB97M-V": -0.966, "Hartree–Fock": 0.217, "MP2": -0.634, "CCSD(T)": -1.007, "ZBL": 1.434, "Kr–C": 0.275, "Molière": 0.249}], "closest_approach": {"about": "The turning point of a head-on collision with that energy in the centre-of-mass frame, by interpolating each method's energies.", "values": [{"energy_eV": 1, "distance_Å": {"r²SCAN": 2.146, "LDA": 2.049, "PBE0": 2.174, "ωB97M-V": 2.149, "Hartree–Fock": 2.335, "MP2": 2.134, "CCSD(T)": 2.13, "ZBL": 2.743, "Kr–C": 2.264, "Molière": 2.262}, "formulas'_errors_in_%_of_r²SCAN's_distance": {"ZBL": 27.8, "Kr–C": 5.5, "Molière": 5.4}, "of_the_methods_but_Hartree–Fock": {"spread_in_%_of_r²SCAN's_distance": 5.8, "against_ZBL": "all stop the atoms closer together"}}, {"energy_eV": 3, "distance_Å": {"r²SCAN": 1.97, "LDA": 1.915, "PBE0": 1.992, "ωB97M-V": 1.993, "Hartree–Fock": 2.083, "MP2": 1.978, "CCSD(T)": 1.982, "ZBL": 2.317, "Kr–C": 1.983, "Molière": 1.999}, "formulas'_errors_in_%_of_r²SCAN's_distance": {"ZBL": 17.6, "Kr–C": 0.6, "Molière": 1.4}, "of_the_methods_but_Hartree–Fock": {"spread_in_%_of_r²SCAN's_distance": 4.0, "against_ZBL": "all stop the atoms closer together"}}, {"energy_eV": 10, "distance_Å": {"r²SCAN": 1.718, "LDA": 1.686, "PBE0": 1.727, "ωB97M-V": 1.729, "Hartree–Fock": 1.772, "MP2": 1.722, "CCSD(T)": 1.726, "ZBL": 1.886, "Kr–C": 1.68, "Molière": 1.715}, "formulas'_errors_in_%_of_r²SCAN's_distance": {"ZBL": 9.8, "Kr–C": -2.2, "Molière": -0.2}, "of_the_methods_but_Hartree–Fock": {"spread_in_%_of_r²SCAN's_distance": 2.5, "against_ZBL": "all stop the atoms closer together"}}, {"energy_eV": 30, "distance_Å": {"r²SCAN": 1.451, "LDA": 1.433, "PBE0": 1.455, "ωB97M-V": 1.456, "Hartree–Fock": 1.477, "MP2": 1.452, "CCSD(T)": 1.456, "ZBL": 1.535, "Kr–C": 1.412, "Molière": 1.461}, "formulas'_errors_in_%_of_r²SCAN's_distance": {"ZBL": 5.8, "Kr–C": -2.7, "Molière": 0.7}, "of_the_methods_but_Hartree–Fock": {"spread_in_%_of_r²SCAN's_distance": 1.5, "against_ZBL": "all stop the atoms closer together"}}, {"energy_eV": 100, "distance_Å": {"r²SCAN": 1.147, "LDA": 1.138, "PBE0": 1.147, "ωB97M-V": 1.147, "Hartree–Fock": 1.159, "MP2": 1.145, "CCSD(T)": 1.149, "ZBL": 1.199, "Kr–C": 1.129, "Molière": 1.191}, "formulas'_errors_in_%_of_r²SCAN's_distance": {"ZBL": 4.5, "Kr–C": -1.5, "Molière": 3.9}, "of_the_methods_but_Hartree–Fock": {"spread_in_%_of_r²SCAN's_distance": 0.9, "against_ZBL": "all stop the atoms closer together"}}, {"energy_eV": 300, "distance_Å": {"r²SCAN": 0.887, "LDA": 0.883, "PBE0": 0.886, "ωB97M-V": 0.887, "Hartree–Fock": 0.891, "ZBL": 0.932, "Kr–C": 0.888, "Molière": 0.954}, "formulas'_errors_in_%_of_r²SCAN's_distance": {"ZBL": 5.1, "Kr–C": 0.2, "Molière": 7.6}, "of_the_methods_but_Hartree–Fock": {"spread_in_%_of_r²SCAN's_distance": 0.4, "against_ZBL": "all stop the atoms closer together"}}, {"energy_eV": 1000, "distance_Å": {"r²SCAN": 0.654, "LDA": 0.652, "PBE0": 0.654, "ωB97M-V": 0.654, "Hartree–Fock": 0.655, "ZBL": 0.68, "Kr–C": 0.651, "Molière": 0.709}, "formulas'_errors_in_%_of_r²SCAN's_distance": {"ZBL": 3.9, "Kr–C": -0.4, "Molière": 8.5}, "of_the_methods_but_Hartree–Fock": {"spread_in_%_of_r²SCAN's_distance": 0.2, "against_ZBL": "all stop the atoms closer together"}}, {"energy_eV": 3000, "distance_Å": {"r²SCAN": 0.4706, "LDA": 0.47, "PBE0": 0.4705, "ωB97M-V": 0.4706, "Hartree–Fock": 0.4709, "ZBL": 0.4862, "Kr–C": 0.4685, "Molière": 0.506}, "formulas'_errors_in_%_of_r²SCAN's_distance": {"ZBL": 3.3, "Kr–C": -0.4, "Molière": 7.4}, "of_the_methods_but_Hartree–Fock": {"spread_in_%_of_r²SCAN's_distance": 0.1, "against_ZBL": "all stop the atoms closer together"}}]}, "momentum_transfer_cross_section": {"about": "The classical scattering integral of 1 − cos θ over the impact area, at that energy in the centre-of-mass frame, by our own quadrature. A calculated curve counts only where it's positive, so the pair's attraction is left out. The nuclear stopping is the energy that the moving atom loses to one at rest, integrated over the impact area, and so is that area times half its loss in a head-on collision. It's for the elements' mean masses, and leaves out electronic stopping.", "values": [{"energy_eV": 100, "area_Å²": {"r²SCAN": 4.82, "LDA": 4.75, "PBE0": 4.83, "ωB97M-V": 4.84, "Hartree–Fock": 4.92, "MP2": 4.82, "CCSD(T)": 4.85, "ZBL": 5.23, "Kr–C": 4.59, "Molière": 5.04}, "formulas'_errors_in_%_of_r²SCAN's_area": {"ZBL": 8.4, "Kr–C": -4.8, "Molière": 4.5}, "nuclear_stopping": {"Cr on Tl": {"energy_in_the_laboratory_eV": 125, "eV_Å²": {"r²SCAN": 196.0, "ZBL": 212.0}}, "Tl on Cr": {"energy_in_the_laboratory_eV": 493, "eV_Å²": {"r²SCAN": 769.0, "ZBL": 834.0}}}}, {"energy_eV": 300, "area_Å²": {"r²SCAN": 2.95, "LDA": 2.92, "PBE0": 2.95, "ωB97M-V": 2.95, "Hartree–Fock": 2.99, "ZBL": 3.23, "Kr–C": 2.92, "Molière": 3.33}, "formulas'_errors_in_%_of_r²SCAN's_area": {"ZBL": 9.4, "Kr–C": -1.1, "Molière": 12.6}, "nuclear_stopping": {"Cr on Tl": {"energy_in_the_laboratory_eV": 376, "eV_Å²": {"r²SCAN": 359.0, "ZBL": 393.0}}, "Tl on Cr": {"energy_in_the_laboratory_eV": 1479, "eV_Å²": {"r²SCAN": 1410.0, "ZBL": 1550.0}}}}, {"energy_eV": 1000, "area_Å²": {"r²SCAN": 1.63, "LDA": 1.62, "PBE0": 1.62, "ωB97M-V": 1.63, "Hartree–Fock": 1.63, "ZBL": 1.78, "Kr–C": 1.63, "Molière": 1.92}, "formulas'_errors_in_%_of_r²SCAN's_area": {"ZBL": 9.3, "Kr–C": 0.3, "Molière": 18.2}, "nuclear_stopping": {"Cr on Tl": {"energy_in_the_laboratory_eV": 1254, "eV_Å²": {"r²SCAN": 660.0, "ZBL": 721.0}}, "Tl on Cr": {"energy_in_the_laboratory_eV": 4931, "eV_Å²": {"r²SCAN": 2590.0, "ZBL": 2830.0}}}}, {"energy_eV": 3000, "area_Å²": {"r²SCAN": 0.886, "LDA": 0.884, "PBE0": 0.886, "ωB97M-V": 0.886, "Hartree–Fock": 0.888, "ZBL": 0.948, "Kr–C": 0.877, "Molière": 1.04}, "formulas'_errors_in_%_of_r²SCAN's_area": {"ZBL": 6.9, "Kr–C": -1.1, "Molière": 17.0}, "nuclear_stopping": {"Cr on Tl": {"energy_in_the_laboratory_eV": 3763, "eV_Å²": {"r²SCAN": 1080.0, "ZBL": 1150.0}}, "Tl on Cr": {"energy_in_the_laboratory_eV": 14792, "eV_Å²": {"r²SCAN": 4240.0, "ZBL": 4530.0}}}}]}, "electronic_states": {"about": "In r²SCAN. The screening is the energy as a share of the bare nuclei's repulsion. The spin is the excess of electrons with one spin over those with the other, or 2S. Where S² is well over S(S + 1), the determinant mixes several spin states, and its spin needn't be the true ground state's. Other methods' spins are given where their lowest configuration's differs. A dipole is positive if the second atom's end is. The next configuration's energy is over the lowest's, and is given only where one that was run lies within 1 eV. It has to differ in its numbers of σ, π, δ or φ electrons, or of doubly filled orbitals.", "values": [{"distance_Å": 0.3, "screening": 0.115, "electrons": "37 σ, 44 π, 20 δ, 4 φ", "spin": 1, "S²": 0.75, "highest_filled_level_eV": -2.05, "dipole_D": -2.41, "next_configuration_eV": 0.05, "starts_tried": 7}, {"distance_Å": 0.35, "screening": 0.0892, "electrons": "37 σ, 44 π, 20 δ, 4 φ", "spin": 1, "S²": 0.75, "highest_filled_level_eV": -2.57, "dipole_D": 2.53, "starts_tried": 6}, {"distance_Å": 0.4, "screening": 0.0695, "electrons": "37 σ, 44 π, 20 δ, 4 φ", "spin": 1, "S²": 0.76, "highest_filled_level_eV": -4.34, "dipole_D": 2.9, "starts_tried": 7}, {"distance_Å": 0.45, "screening": 0.0552, "electrons": "37 σ, 44 π, 20 δ, 4 φ", "spin": 1, "S²": 0.76, "highest_filled_level_eV": -4.54, "dipole_D": 2.64, "starts_tried": 7}, {"distance_Å": 0.5, "screening": 0.0445, "electrons": "37 σ, 44 π, 20 δ, 4 φ", "spin": 1, "S²": 0.76, "highest_filled_level_eV": -4.7, "dipole_D": 0.31, "starts_tried": 9}, {"distance_Å": 0.6, "screening": 0.0293, "electrons": "38 σ, 43 π, 20 δ, 4 φ", "spin": 1, "S²": 0.76, "highest_filled_level_eV": -4.17, "dipole_D": -3.23, "spin_in_other_methods": {"Hartree–Fock": 3}, "next_configuration_eV": 0.24, "starts_tried": 11}, {"distance_Å": 0.7, "screening": 0.0193, "electrons": "38 σ, 43 π, 20 δ, 4 φ", "spin": 1, "S²": 0.76, "highest_filled_level_eV": -3.72, "dipole_D": -2.3, "spin_in_other_methods": {"Hartree–Fock": 3}, "next_configuration_eV": 0.3, "starts_tried": 13}, {"distance_Å": 0.8, "screening": 0.013, "electrons": "38 σ, 43 π, 20 δ, 4 φ", "spin": 1, "S²": 0.76, "highest_filled_level_eV": -3.76, "dipole_D": -2.05, "spin_in_other_methods": {"Hartree–Fock": 3}, "next_configuration_eV": 0.46, "starts_tried": 14}, {"distance_Å": 0.9, "screening": 0.00907, "electrons": "38 σ, 43 π, 20 δ, 4 φ", "spin": 1, "S²": 0.76, "highest_filled_level_eV": -3.87, "dipole_D": -2.2, "spin_in_other_methods": {"Hartree–Fock": 3}, "next_configuration_eV": 0.47, "starts_tried": 14}, {"distance_Å": 1.0, "screening": 0.00648, "electrons": "38 σ, 43 π, 20 δ, 4 φ", "spin": 1, "S²": 0.76, "highest_filled_level_eV": -3.9, "dipole_D": -2.74, "spin_in_other_methods": {"Hartree–Fock": 3}, "next_configuration_eV": 0.21, "starts_tried": 19}, {"distance_Å": 1.1, "screening": 0.00473, "electrons": "39 σ, 42 π, 20 δ, 4 φ", "spin": 3, "S²": 3.76, "highest_filled_level_eV": -4.18, "dipole_D": 0.93, "spin_in_other_methods": {"LDA": 1, "ωB97M-V": 1}, "next_configuration_eV": 0.24, "starts_tried": 22}, {"distance_Å": 1.2, "screening": 0.00349, "electrons": "39 σ, 43 π, 19 δ, 4 φ", "spin": 5, "S²": 8.76, "highest_filled_level_eV": -4.69, "dipole_D": 0.05, "spin_in_other_methods": {"LDA": 3, "PBE0": 3, "ωB97M-V": 3, "Hartree–Fock": 7, "MP2": 3, "CCSD(T)": 3}, "next_configuration_eV": 0.12, "starts_tried": 23}, {"distance_Å": 1.3, "screening": 0.00253, "electrons": "39 σ, 44 π, 18 δ, 4 φ", "spin": 7, "S²": 15.76, "highest_filled_level_eV": -4.83, "dipole_D": -0.16, "spin_in_other_methods": {"LDA": 3}, "next_configuration_eV": 0.34, "starts_tried": 28}, {"distance_Å": 1.4, "screening": 0.00184, "electrons": "39 σ, 44 π, 18 δ, 4 φ", "spin": 3, "S²": 5.04, "highest_filled_level_eV": -4.22, "dipole_D": -2.6, "spin_in_other_methods": {"Hartree–Fock": 7, "MP2": 7, "CCSD(T)": 7}, "next_configuration_eV": 0.12, "starts_tried": 24}, {"distance_Å": 1.5, "screening": 0.00132, "electrons": "39 σ, 44 π, 18 δ, 4 φ", "spin": 3, "S²": 4.88, "highest_filled_level_eV": -3.92, "dipole_D": -2.95, "spin_in_other_methods": {"Hartree–Fock": 7, "MP2": 7}, "next_configuration_eV": 0.29, "starts_tried": 19}, {"distance_Å": 1.6, "screening": 0.000945, "electrons": "40 σ, 43 π, 18 δ, 4 φ", "spin": 5, "S²": 9.24, "highest_filled_level_eV": -3.93, "dipole_D": -0.43, "spin_in_other_methods": {"LDA": 3, "ωB97M-V": 3, "Hartree–Fock": 7, "MP2": 7}, "next_configuration_eV": 0.01, "starts_tried": 20}, {"distance_Å": 1.8, "screening": 0.000446, "electrons": "40 σ, 43 π, 18 δ, 4 φ", "spin": 5, "S²": 9.27, "highest_filled_level_eV": -3.64, "dipole_D": -0.81, "spin_in_other_methods": {"Hartree–Fock": 7, "MP2": 7}, "next_configuration_eV": 0.28, "starts_tried": 21}, {"distance_Å": 2.0, "screening": 0.000183, "electrons": "40 σ, 43 π, 18 δ, 4 φ", "spin": 5, "S²": 9.35, "highest_filled_level_eV": -3.41, "dipole_D": -1.11, "spin_in_other_methods": {"Hartree–Fock": 7, "MP2": 7}, "next_configuration_eV": 0.16, "starts_tried": 20}, {"distance_Å": 2.2, "screening": 4.77e-05, "electrons": "40 σ, 43 π, 18 δ, 4 φ", "spin": 5, "S²": 9.45, "highest_filled_level_eV": -3.23, "dipole_D": -1.33, "spin_in_other_methods": {"Hartree–Fock": 7}, "next_configuration_eV": 0.03, "starts_tried": 20}, {"distance_Å": 2.4, "screening": -3.01e-05, "electrons": "41 σ, 42 π, 18 δ, 4 φ", "spin": 5, "S²": 8.8, "highest_filled_level_eV": -3.48, "dipole_D": -0.09, "spin_in_other_methods": {"Hartree–Fock": 7}, "next_configuration_eV": 0.1, "starts_tried": 20}, {"distance_Å": 2.6, "screening": -7.55e-05, "electrons": "41 σ, 42 π, 18 δ, 4 φ", "spin": 5, "S²": 8.88, "highest_filled_level_eV": -3.49, "dipole_D": -0.27, "spin_in_other_methods": {"Hartree–Fock": 7}, "next_configuration_eV": 0.23, "starts_tried": 21}]}, "convergence_with_the_basis": [{"distance_Å": 0.45, "r²SCAN_eV": {"double_zeta": 3480.3, "triple_zeta": 3431.2, "quadruple_zeta": 3427.2}, "triple_over_quadruple_in_%": 0.1}, {"distance_Å": 0.9, "r²SCAN_eV": {"double_zeta": 288.7, "triple_zeta": 282.0, "quadruple_zeta": 280.4}, "triple_over_quadruple_in_%": 0.6}, {"distance_Å": 1.5, "r²SCAN_eV": {"double_zeta": 24.88, "triple_zeta": 24.62, "quadruple_zeta": 24.57}, "triple_over_quadruple_in_%": 0.2}, {"distance_Å": 2.0, "r²SCAN_eV": {"double_zeta": 2.504, "triple_zeta": 2.557, "quadruple_zeta": 2.548}, "triple_over_quadruple_in_%": 0.4}], "against_VASP": {"about": "How close VASP's PAW files can come. These are other runs than those above: r²SCAN without spin and with Fermi smearing of 0.3 eV, for the pair and its atoms, so that both codes treat spin and occupations alike. The values are free energies. VASP had its PBE-made files, a cubic box of 11 Å and the stated cutoff. Its error is against PySCF with all electrons, and includes those of its frozen cores, its overlapping spheres, its cutoff and its box, and that of PySCF's basis. The box's reached 3.5% in tests with Cs, at 3 eV. VASP's error is given as a percentage only where the all-electron repulsion is over 3 eV. A null is a run that didn't converge or finish, as VASP's may not where its spheres overlap far.", "values": [{"distance_Å": 1.0, "all_electrons_eV": 176.9, "VASP_eV": {"Cr and Tl at 400 eV": 3.334, "Cr_pv and Tl_d at 400 eV": 106.5, "Cr_sv_GW and Tl_sv_GW at 900 eV": 219.4}, "error_in_%": {"Cr and Tl at 400 eV": -98.1, "Cr_pv and Tl_d at 400 eV": -39.8, "Cr_sv_GW and Tl_sv_GW at 900 eV": 24.0}}, {"distance_Å": 1.1, "all_electrons_eV": 115.8, "VASP_eV": {"Cr and Tl at 400 eV": 0.207, "Cr_pv and Tl_d at 400 eV": 70.17, "Cr_sv_GW and Tl_sv_GW at 900 eV": 133.9}, "error_in_%": {"Cr and Tl at 400 eV": -99.8, "Cr_pv and Tl_d at 400 eV": -39.4, "Cr_sv_GW and Tl_sv_GW at 900 eV": 15.6}}, {"distance_Å": 1.2, "all_electrons_eV": 76.97, "VASP_eV": {"Cr and Tl at 400 eV": -0.586, "Cr_pv and Tl_d at 400 eV": 49.09, "Cr_sv_GW and Tl_sv_GW at 900 eV": 84.0}, "error_in_%": {"Cr and Tl at 400 eV": -100.8, "Cr_pv and Tl_d at 400 eV": -36.2, "Cr_sv_GW and Tl_sv_GW at 900 eV": 9.1}}, {"distance_Å": 1.3, "all_electrons_eV": 51.22, "VASP_eV": {"Cr and Tl at 400 eV": -0.235, "Cr_pv and Tl_d at 400 eV": 35.75, "Cr_sv_GW and Tl_sv_GW at 900 eV": 53.79}, "error_in_%": {"Cr and Tl at 400 eV": -100.5, "Cr_pv and Tl_d at 400 eV": -30.2, "Cr_sv_GW and Tl_sv_GW at 900 eV": 5.0}}, {"distance_Å": 1.4, "all_electrons_eV": 33.79, "VASP_eV": {"Cr and Tl at 400 eV": 0.478, "Cr_pv and Tl_d at 400 eV": 26.38, "Cr_sv_GW and Tl_sv_GW at 900 eV": 34.62}, "error_in_%": {"Cr and Tl at 400 eV": -98.6, "Cr_pv and Tl_d at 400 eV": -21.9, "Cr_sv_GW and Tl_sv_GW at 900 eV": 2.5}}, {"distance_Å": 1.5, "all_electrons_eV": 21.94, "VASP_eV": {"Cr and Tl at 400 eV": 1.087, "Cr_pv and Tl_d at 400 eV": 19.18, "Cr_sv_GW and Tl_sv_GW at 900 eV": 22.19}, "error_in_%": {"Cr and Tl at 400 eV": -95.0, "Cr_pv and Tl_d at 400 eV": -12.6, "Cr_sv_GW and Tl_sv_GW at 900 eV": 1.2}}, {"distance_Å": 1.6, "all_electrons_eV": 13.93, "VASP_eV": {"Cr and Tl at 400 eV": 1.388, "Cr_pv and Tl_d at 400 eV": 13.38, "Cr_sv_GW and Tl_sv_GW at 900 eV": 14.06}, "error_in_%": {"Cr and Tl at 400 eV": -90.0, "Cr_pv and Tl_d at 400 eV": -4.0, "Cr_sv_GW and Tl_sv_GW at 900 eV": 0.9}}, {"distance_Å": 1.8, "all_electrons_eV": 4.954, "VASP_eV": {"Cr and Tl at 400 eV": 1.046, "Cr_pv and Tl_d at 400 eV": 5.26, "Cr_sv_GW and Tl_sv_GW at 900 eV": 5.036}, "error_in_%": {"Cr and Tl at 400 eV": -78.9, "Cr_pv and Tl_d at 400 eV": 6.2, "Cr_sv_GW and Tl_sv_GW at 900 eV": 1.7}}, {"distance_Å": 2.0, "all_electrons_eV": 0.946, "VASP_eV": {"Cr and Tl at 400 eV": -0.017, "Cr_pv and Tl_d at 400 eV": 1.112, "Cr_sv_GW and Tl_sv_GW at 900 eV": 1.002}}, {"distance_Å": 2.2, "all_electrons_eV": null, "VASP_eV": {"Cr and Tl at 400 eV": -1.018, "Cr_pv and Tl_d at 400 eV": -0.702, "Cr_sv_GW and Tl_sv_GW at 900 eV": -0.753}}]}, "notes_on_the_results": {"doubts": ["At 1.5 Å a coupled-cluster amplitude is over 0.25, so one determinant describes the pair poorly, and MP2 and CCSD(T) are less sure there."]}, "run_times": ["a free atom's levels in PySCF, in r²SCAN and then Hartree–Fock, to choose its frozen core, 2 runs (1 atoms): 7 to 9 s each on 16 vCPUs (AMD EPYC).", "all-electron runs of a free atom in PySCF: a search of its configurations in r²SCAN, and then LDA, PBE0, ωB97M-V, Hartree–Fock, MP2 and CCSD(T), 2 runs (1 atoms): 27 to 54 s each on 16 vCPUs (AMD EPYC, Intel Xeon).", "all-electron runs of the pair at each distance in PySCF: a search of its configurations in r²SCAN, and then LDA, PBE0, ωB97M-V, Hartree–Fock, MP2 and CCSD(T) (2 atoms): 9,002 s on 32 vCPUs (AMD EPYC).", "a search of the pair's configurations, in all-electron Hartree–Fock in PySCF (2 atoms): 4,435 s on 32 vCPUs (AMD EPYC).", "all-electron runs of a free atom in PySCF, from each high-spin filling of its s and d orbitals: r²SCAN, LDA, PBE0, ωB97M-V, Hartree–Fock, MP2 and CCSD(T) (1 atoms): 72 s on 16 vCPUs (Intel Xeon).", "all-electron r²SCAN single points without spin in PySCF, of the pair and its atoms (2 atoms): 379 s on 16 vCPUs (AMD EPYC)."]}